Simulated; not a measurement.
{"formula": "Ga8SbAs7", "space_group": "F-43m", "property": "surface energy and band edges", "of": {"face": "(3 1 1)", "terminations": ["0.5 Ga (out of 4 Ga), with SbAs3 at 1.22 Å beneath it as cut", "3.5 Ga (out of 4 Ga), with 4 As at 0.42 Å beneath it as cut"]}, "method": {"name": "r²SCAN on a slab", "program": "dft"}, "notes": ["The cut shares one plane's atoms unevenly between the two sides, and a face that ends in a whole plane can have very different values.", "The cut breaks 8.7 Ga–As (2.45 to 2.48 Å) and 2.3 Ga–Sb (2.57 Å) bonds per nm², for the two new faces together.", "The slab's two sides differ, so its energy and stress are their means, and any pair of numbers is in the order of the terminations.", "The slab is bare and stoichiometric. A learned potential (PET-OMat) chose its cut.", "The values leave out spin–orbit coupling.", "The remaining notes are on the crystal's structure and ground state.", "With spin–orbit coupling a gap in r²SCAN is usually too narrow, so it needn't be nearer the real one than the gap without."], "caution": "Some of these results are doubtful; see the notes after them.", "structure": {"cell": {"a": 11.455}, "sites": [["Ga", "16e", 0.1295, 0.1295, 0.1295], ["Ga", "16e", 0.6247, 0.6247, 0.6247], ["Sb", "4a", 0, 0, 0], ["As", "4b", 0.5, 0.5, 0.5], ["As", "24g", 0.0001, 0.25, 0.25]], "relaxed_in": "r²SCAN", "starting_structure": "an ordered model of a disordered alloy, made by putting other elements into a structure from the Materials Project or the Crystallography Open Database and relaxing it with the learned potential PET-OMat", "slab": {"atoms": 160, "thickness_A": 17.3, "surface_cell": {"a": 14.03, "b": 16.2, "gamma": 73.2}}}, "values": {"mean_surface_energy_J_per_m2": null, "ionisation_energy_eV": null, "electron_affinity_eV": null}, "ground_state": {"method": "r²SCAN", "program": "dft", "energy_above_hull_meV_per_atom": 18, "magnetic_order": "none"}, "notes_on_the_results": {"notes": ["As cut, the slab has an electric field inside, from a polar cut or from charge that passes between its sides, and it wasn't relaxed. Another termination of this face needn't have one. Such a field tilts a slab's levels, and makes its energy depend on its thickness. So its figures are unreliable, and none is given as a value.", "The remaining notes are on the crystal's structure and ground state.", "Without spin–orbit coupling, a narrow gap in r²SCAN of a compound of Sb, Te, Hg or Tl can be too wide as well as too narrow."], "on_the_method": {"known_error": "None applies, since it gives no value."}}, "run_times": {"this_property": ["The learned potential PET-OMat, first guess at the structure, which DFT may not use (16 atoms): 13 s on 4 vCPUs (AMD EPYC).", "The learned potential PET-OMat, screening and relaxations of candidate slabs, 5 runs (at most 128 atoms): from 61 s (1 face) to 2.0 min (7 faces) on 16 vCPUs, summing to 7.2 min.", "r²SCAN single point, 28 runs: from 17 s (48 atoms, 4 k-points, cell with vacuum) to 7.2 min (96 atoms, 28 k-points, cell with vacuum) on 16 vCPUs, summing to 65 min.", "r²SCAN single point, 5 runs: from 36 s (32 atoms, 4 k-points, cell with vacuum) to 80 s (32 atoms, 40 k-points) on 4 vCPUs (AMD EPYC), summing to 4.1 min.", "r²SCAN single point (160 atoms, 16 k-points, cell with vacuum): 13 min on 32 vCPUs (Intel Xeon).", "r²SCAN relaxation in a fixed cell, 4 runs (cell with vacuum): from 50 s (48 atoms, 6 k-points, 5 steps) to 80 s (48 atoms, 9 k-points, 10 steps) on 16 vCPUs, summing to 4.4 min.", "r²SCAN single point with band energies, 2 runs (cell with vacuum): 97 s (48 atoms, 16 k-points, bands at 16 k-points) and 3.2 min (80 atoms, 12 k-points, bands at 14 k-points) on 16 vCPUs (AMD EPYC).", "r²SCAN single point with band energies (16 atoms, 4×4×4 k-mesh, bands at 1 k-point): 11 s on 4 vCPUs (AMD EPYC).", "HSE06 single point (16 atoms, 4×4×4 k-mesh): 40 s on 16 vCPUs (AMD EPYC).", "HSE06 single point, 2 runs (4 k-points, cell with vacuum): 16 min (32 atoms) and 41 min (48 atoms) on 16 vCPUs (AMD EPYC).", "Together these used 44 vCPU-hours.", "These runs were for 9 cuts of its faces together."]}}